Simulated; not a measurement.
{"formula": "Sr3GaP3", "space_group": "Pnma", "property": "relaxed structure and formation energy", "method": {"name": "r²SCAN+rVV10", "program": "dft"}, "notes": ["A learned potential took the relaxation's first steps, and DFT finished it. No distortion of lower symmetry was looked for, except any that an order of spins or orbitals brings, so the crystal may be unstable against one.", "The hull is built from a list of measured and predicted phases of these elements, in the same method. Most of those were relaxed by a learned potential and then loosely by DFT, which in a few left the potential's cell as it was.", "A label such as Sr1 counts that element's sites, in the structure's order."], "caution": "Some of these results are doubtful; see the notes after them.", "values": {"formation_energy_eV_per_atom": -1.171, "energy_above_hull_meV_per_atom": 24, "cohesive_energy_eV_per_atom": 3.96, "band_gap_eV": 0.8, "gap_is_direct": true, "least_direct_gap_eV": 0.8, "density_g_per_cm3": 3.88, "volume_Å3_per_atom": 26.01, "magnetic_order": "none", "dimensions_of_bonding": 3, "is_polar": false, "nearest_neighbours_Å": {"Ga–P": 2.41, "Sr–P": 2.96}, "neighbours": {"Sr1": "6 P (3 at 3.03, 2 at 3.23 and 1 at 3.26 Å) [SrP₆ octahedron, angles 80 to 95°]", "Sr2": "5 P (2 at 2.96, 2 at 3.10 and 1 at 3.11 Å) [SrP₅ square pyramid; 1 more P at 3.82 Å]", "Sr3": "6 P (5 at 2.99 to 3.21 and 1 at 3.84 Å) and 3 Ga (2 at 3.62 and 1 at 3.68 Å) [SrP₆ octahedron, uneven bonds, angles 82 to 99°]", "Ga": "4 P (1 at 2.41, 1 at 2.44 and 2 at 2.55 Å) [GaP₄ tetrahedron, angles 106 to 113°]", "P1": "2 Ga at 2.55 Å (113° apart) and 5 Sr at 3.05 to 3.26 Å", "P2": "1 Ga at 2.41 Å and 6 Sr (2 at 2.96, 3 at 3.03 and 1 at 3.84 Å)", "P3": "1 Ga at 2.44 Å and 6 Sr (2 at 2.99, 2 at 3.10 and 2 at 3.23 Å)"}, "shortest_distances_of_other_pairs_Å": {"Sr–Ga": 3.22, "Sr–Sr": 3.59}, "lowest_mixture_of_other_formulas": [{"formula": "Sr5P4", "space_group": "Cmce", "share_of_atoms": 0.429, "formation_energy_eV_per_atom": -1.302, "structure_is_by_analogy": true}, {"formula": "Sr3Ga2P4", "space_group": "C2/c", "share_of_atoms": 0.429, "formation_energy_eV_per_atom": -1.059, "structure_is_from": "the Materials Project"}, {"formula": "SrGaP", "space_group": "Pnma", "share_of_atoms": 0.143, "formation_energy_eV_per_atom": -0.957, "structure_is_from": "OQMD"}], "energy_above_that_mixture_meV_per_atom": -23}, "measured": ["Measured on Sr3GaP3 (Cmce): volume 26.57 Å³/atom (200 K, diffraction)."], "structure": {"cell": {"a": 12.736, "b": 4.252, "c": 13.449}, "sites": [["Sr", "4c", 0.0787, 0.25, 0.1055], ["Sr", "4c", 0.2776, 0.25, 0.2941], ["Sr", "4c", 0.3646, 0.25, -0.001], ["Ga", "4c", 0.0583, 0.25, 0.7044], ["P", "4c", 0.0391, 0.25, 0.3451], ["P", "4c", 0.0897, 0.25, 0.8808], ["P", "4c", 0.2317, 0.25, 0.6267]], "relaxed_in": "r²SCAN+rVV10", "before_relaxation": {"source": "a guess, made by putting other elements into another crystal's structure, and relaxing or resizing it with learned potentials", "space_group": "Pnma", "cell": {"a": 12.8, "b": 4.256, "c": 13.553}, "sites": [["Sr", "4c", 0.0792, 0.25, 0.1039], ["Sr", "4c", 0.2769, 0.25, 0.2946], ["Sr", "4c", 0.3652, 0.25, 0.0004], ["Ga", "4c", 0.0583, 0.25, 0.7049], ["P", "4c", 0.0383, 0.25, 0.3442], ["P", "4c", 0.0895, 0.25, 0.8804], ["P", "4c", 0.2307, 0.25, 0.627]]}}, "notes_on_the_results": {"notes": ["Through its 6 P, Sr1 shares faces with 2 Sr, edges with 5 Sr and 2 Ga, and corners with 13 Sr (Sr–P–Sr 115 to 159°) and 3 Ga. Through its 5 P, Sr2 shares a face with 1 Sr, edges with 6 Sr and 2 Ga, and corners with 9 Sr (Sr–P–Sr 115 to 159°) and 2 Ga. Through its 6 P, Sr3 shares a face with 1 Sr, edges with 7 Sr and 3 Ga, and corners with 10 Sr (Sr–P–Sr 125 to 153°) and 3 Ga. Through its 4 P, Ga shares edges with 7 Sr, and corners with 8 Sr and 2 Ga (Ga–P–Ga 113°).", "The formation energy is relative to fcc Sr (ferromagnetic in r²SCAN+rVV10, unlike the real metal; the moments lower that metal by about 8 meV per Sr atom), α-Ga and black P (measured enthalpies usually start from red P or else from white P, which lies higher).", "The crystal lies 24 meV per atom above another structure of this formula, a measured one (COD 1540505) in space group Cmce. That structure has a formation energy of −1.195 eV per atom and 26.4 Å³ per atom, and is listed with 28 atoms in its primitive cell. On its own mesh of k-points, that structure's gap is 1.0 eV in r²SCAN+rVV10 (a full calculation, which looks between those k-points, may find it up to 1 eV narrower, or closed).", "The relaxed crystal is itself among the listed phases, one built by analogy with a form of Sr₃InP₃.", "No moments survive from a start with parallel spins.", "The band gap is direct, at Γ.", "At its size, the gap in r²SCAN+rVV10 is typically 20 to 40% too narrow, by our tests, and can be under half the real one."], "on_the_method": {"known_error": "On compounds with a large volume per atom in our tests, it missed measured formation enthalpies by 0.06 eV per atom and volumes by 1.7% on average. Its competing phases and elements may have used any of our builds. Put on one zero, their energies agreed within 0.13 meV per atom in nine of ten, but about one magnetic run in fifty ended in another state."}}, "run_times": {"relaxation_and_ground_state": ["The learned potential PET-MAD, first guess at the structure, which DFT may not use (28 atoms): 13 s on 4 vCPUs (AMD EPYC).", "r²SCAN+rVV10 single point, 2 runs (28 atoms): 11 s (48 k-points) and 12 s (12 k-points, spin-polarised) on 16 vCPUs (AMD EPYC).", "r²SCAN+rVV10 relaxation (28 atoms, 32 k-points, 5 steps): 22 s on 16 vCPUs (AMD EPYC).", "r²SCAN+rVV10 single point with band energies, 2 runs (28 atoms, 32 k-points): 11 s (bands at 4 k-points) and 27 s (bands at 70 k-points) on 16 vCPUs (AMD EPYC).", "Together these used 23 vCPU-minutes."]}}